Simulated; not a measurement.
{"formula": "Tl2AgSbSe4", "space_group": "C2", "property": "Bader charges", "method": {"name": "r²SCAN+rVV10, with Bader's analysis of the density", "program": "our DFT code", "known_error": "In our tests on over 100 crystals, our DFT code's and VASP's mean charges of an element differed by 0.01 e in the median, and by about 0.3 e at most, in perchlorates, where our DFT code's match a calculation with all the electrons."}, "notes": ["A Bader charge is not an oxidation state: in a salt it's usually smaller, and in an alloy it also counts how the atoms share the space.", "Our own script averages the atoms' charges, and gives any maximum of the density on a bond between two like atoms of a non-metal or metalloid to those atoms.", "The values leave out spin–orbit coupling.", "The remaining notes are on the crystal's structure and ground state.", "r²SCAN+rVV10 puts Cu's and Ag's filled d levels too high, so such a compound's gap is typically 0.6 to 1.1 eV too narrow, and can close."], "values": {"mean_charges_e": {"Tl": 0.57, "Ag": 0.34, "Sb": 1.15, "Se": -0.66}, "mean_basin_volumes_Å3": {"Tl": 29.8, "Ag": 23.0, "Sb": 21.8, "Se": 32.4}}, "structure": {"cell": {"a": 10.385, "b": 8.119, "c": 7.35, "beta": 130.97}, "sites": [["Tl", "2a", 0, 0, 0], ["Tl", "2b", 0, 0.1115, 0.5], ["Ag", "2a", 0, 0.406, 0], ["Sb", "2b", 0, 0.616, 0.5], ["Se", "4c", 0.1741, 0.4351, 0.4537], ["Se", "4c", 0.1948, 0.7792, 0.8812]], "relaxed_in": "r²SCAN+rVV10", "starting_structure": "a calculated one from the Alexandria database"}, "ground_state": {"method": "r²SCAN+rVV10", "program": "our DFT code", "energy_above_hull_meV_per_atom": 41, "magnetic_order": "none"}, "run_times": {"this_property": ["Our DFT code, r²SCAN+rVV10 single point with Bader charges (8 atoms, 180 k-points): 1.8 min on 4 vCPUs (Intel Xeon)."]}}